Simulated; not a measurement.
{"formula": "C12H8ClFN4O7", "space_group": "P-1", "property": "spin–orbit splittings at the band edges", "method": {"name": "r²SCAN with spin–orbit coupling", "program": "dft", "known_error": "In our tests on 11 semiconductors with no atom heavier than tellurium, r²SCAN's split-off energies were typically 5% under the measured ones (in Carrier and Wei, arXiv:cond-mat/0403409), while its gaps are usually too narrow, and its spin splittings have had only one test against measurement (Sakano et al., arXiv:1205.3005)."}, "notes": ["The bands, and so the gap, were made self-consistent with spin–orbit coupling, with no atom moved.", "The crystal has an inversion, which with time reversal keeps every level twofold, so no band's spins are split.", "Coordinates of k are in the reciprocal axes of the conventional cell.", "The remaining notes are on the crystal's structure and ground state.", "In a crystal of molecules, the gap in r²SCAN+rVV10 was typically 35 to 45% narrower than by G₀W₀ in our tests."], "values": {"r²SCAN_gap_without_the_coupling_eV": 2.03, "r²SCAN_gap_with_the_coupling_eV": 2.03, "valence_top_at": "zone-boundary point k = (0.5, −0.5, 0)", "conduction_bottom_at": "zone-boundary point k = (0, 0, 0.5)", "valence_spin_splitting_meV": 0, "valence_spin_splitting_coefficient_α_eV_Å": 0, "conduction_spin_splitting_meV": 0, "conduction_spin_splitting_coefficient_α_eV_Å": 0}, "structure": {"cell": {"a": 4.41, "b": 11.725, "c": 13.208, "alpha": 93, "beta": 89.68, "gamma": 95.74}, "sites": [["C", "2i", 0.0191, 0.3486, 0.2233], ["C", "2i", 0.0452, 0.3069, 0.6276], ["C", "2i", 0.0763, 0.7649, 0.7631], ["C", "2i", 0.0724, 0.2455, 0.7135], ["C", "2i", 0.1122, 0.8563, 0.278], ["C", "2i", 0.1033, 0.5961, 0.855], ["C", "2i", 0.1626, 0.7354, 0.4474], ["C", "2i", 0.2981, 0.8324, 0.8275], ["C", "2i", 0.3204, 0.8987, 0.3523], ["C", "2i", 0.3103, 0.6543, 0.9228], ["C", "2i", 0.3459, 0.8371, 0.4382], ["C", "2i", 0.4019, 0.768, 0.9087], ["H", "2i", 0.0271, 0.8705, 0.1259], ["H", "2i", 0.0965, 0.0239, 0.8031], ["H", "2i", 0.1845, 0.3946, 0.2745], ["H", "2i", 0.2349, 0.2774, 0.7721], ["H", "2i", 0.2789, 0.9753, 0.1748], ["H", "2i", 0.399, 0.6124, 0.9858], ["H", "2i", 0.4627, 0.9783, 0.3433], ["H", "2i", 0.5078, 0.8656, 0.4979], ["O", "2i", 0.0712, 0.9029, 0.6447], ["O", "2i", 0.15, 0.4238, 0.9255], ["O", "2i", 0.1961, 0.1009, 0.0407], ["O", "2i", 0.2299, 0.5644, 0.1759], ["O", "2i", 0.3064, 0.2298, 0.3532], ["O", "2i", 0.377, 0.9376, 0.8198], ["O", "2i", 0.4417, 0.1993, 0.9265], ["N", "2i", 0.0016, 0.4773, 0.8687], ["N", "2i", 0.0612, 0.1837, 0.3206], ["N", "2i", 0.0807, 0.9227, 0.1889], ["N", "2i", 0.3997, 0.1733, 0.0152], ["Cl", "2i", 0.262, 0.4353, 0.6128], ["F", "2i", 0.1863, 0.6755, 0.5298]], "relaxed_in": "r²SCAN+rVV10", "starting_structure": "a measured one from the Crystallography Open Database"}, "ground_state": {"method": "r²SCAN+rVV10", "program": "dft", "energy_above_hull_meV_per_atom": 522, "magnetic_order": "none"}, "notes_on_the_results": {"notes": ["Without the coupling, neither edge is a threefold level that lies clear of the other bands, so no split-off energy is given.", "The remaining notes are on the crystal's structure and ground state.", "Its volume ends 5% smaller than in the measured structure from which it began. The calculation leaves out thermal and zero-point expansion."]}, "run_times": {"this_property": ["r²SCAN single point, 2 runs (66 atoms): 6 s (16 k-points) and 40 s (64 k-points) on 16 vCPUs.", "r²SCAN single point with band energies, 2 runs (66 atoms, 16 k-points): 15 s (bands at 52 k-points) and 16 s (bands at 73 k-points) on 16 vCPUs (AMD EPYC).", "r²SCAN+SOC single point with band energies (66 atoms, 16 k-points, with a search for the band edges over many further k-points): 39 s on 16 vCPUs (Intel Xeon).", "Together these used 31 vCPU-minutes."]}}